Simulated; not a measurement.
{"material": "amorphous Si₉₅Y₅ oxynitride with 91% N", "family": "silicate glasses and oxynitrides", "design": {"base": "Si", "second": "Y", "second_percent": 5, "third": null, "third_percent": 0, "fourth": null, "fourth_percent": 0, "nitrogen": 91}, "nominal_atomic_percent": {"N": 52.4, "O": 5.18, "Si": 40.3, "Y": 2.12}, "method": "One cell of this glass, which learned potentials quenched from the melt and DFT then relaxed. One cell's values scatter about the glass's. Springs kept the hot anions from pairing. So fast a quench leaves more disorder than a real glass has, and the composition may really crystallise or unmix. VASP then calculated the cells in r²SCAN+rVV10 at one k-point, without spin. A cell counts as relaxed if no force is over 0.15 eV/Å. A learned potential proposes how the ions follow a strain or a field, and directions in which it slides are pinned. That can leave one cell's modulus a fifth too high. The moduli are Voigt's averages, an upper bound. Neighbours are counted within 1.32 times the cation's usual distance to its three nearest anions, and their means are over the cations. The mean bond length averages each kind of bond's median. The formation energy is from the elements' crystals and molecules, whose runs had their own cutoff and k-meshes, with no correction. The electrons' responses are plain r²SCAN's. The spectrum is of independent electrons on a finer mesh, with the empty bands raised by HSE06's shift. Tauc's line is fitted where α is 30,000 to 200,000 per cm, and no gap is given where it ends well below the cells' lowest transitions. The index is at 633 nm, from ε∞ in a finite field, with that spectrum's dispersion.", "check_against_measurements": {"summary": "Against measurements on dense films and bulk glasses of oxides and oxynitrides, this method's mean error, and its root-mean-square error in a change, were: density 1% low and 5% (45 cases); Young's modulus 18% low and 21% (29 cases); index 1% high and 3% (34 cases); dielectric constant κ 3% low and 37% (76 cases); Tauc gap 13% low and 23% (31 cases, and 1 with no value). Over amorphous materials of all sorts, they were 1% high and 2% for 50 bond lengths, and 1% high and 13% for 53 coordination numbers. No formation energy or thermal conductivity was compared.", "properties": {"density": {"bar": "met", "least_change_taken_as_resolved": "12%"}, "Young's modulus": {"bar": "missed, with an error in a change of 21% (23% among films), against a bar of 11% and 64% for predicting no change", "least_change_taken_as_resolved": "26%"}, "refractive index": {"bar": "missed, with an error in a change of 4.1% among films, against a bar of 3.5% and 19% for predicting no change", "least_change_taken_as_resolved": "7%"}, "dielectric constant κ": {"bar": "missed, with an error in a change of 37% (45% among films), against a bar of 15% and 90% for predicting no change", "least_change_taken_as_resolved": "45%"}, "Tauc gap": {"bar": "missed, with an error in a change of 23%, against a bar of 9% and 39% for predicting no change", "least_change_taken_as_resolved": "26%"}, "mean bond length": {"bar": "missed, with an error in a change of 2.7% among films, against a bar of 2% and 22% for predicting no change", "least_change_taken_as_resolved": "4%"}, "mean coordination number": {"bar": "missed, with an error in a change of 13% (15% among films), against a bar of 10% and 69% for predicting no change", "least_change_taken_as_resolved": "17%"}}}, "atoms_in_the_cell": {"N": 52, "O": 5, "Si": 40, "Y": 2}, "density_g_per_cm3": 3.104, "youngs_modulus_gpa": 197.438, "mean_coordination": 4.19, "mean_bond_length_angstrom": 1.786, "formation_energy_ev_per_atom": -1.224, "static_dielectric_constant": 9.575, "refractive_index": 2.011, "tauc_gap_ev": 4.494, "bulk_modulus_gpa": 137.858, "shear_modulus_gpa": 78.268, "electronic_dielectric_constant": 3.926, "hse06_gap_between_levels_at_gamma_ev": 4.175, "failures": [], "structure_from_the_learned_potential": {"cubic_cell_side_angstrom": 10.398, "positions_angstrom": {"N": [[6.545, 6.636, 10.195], [5.569, 9.372, 9.665], [8.88, 3.019, 1.398], [5.743, 3.846, 8.161], [1.436, 5.368, 8.036], [2.4, 7.882, 2.383], [5.918, 8.546, 4.32], [5.785, 2.184, 10.275], [7.329, 4.906, 1.833], [1.767, 1.554, 6.077], [4.864, 4.093, 4.025], [3.792, 4.838, 6.493], [9.43, 0.223, 2.749], [1.5, 10.252, 3.576], [2.346, 4.296, 2.539], [3.459, 9.818, 5.263], [5.845, 2.436, 2.372], [3.197, 10.139, 7.91], [0.072, 7.851, 3.841], [0.632, 2.772, 3.742], [8.319, 8.081, 9.354], [7.915, 5.785, 7.803], [4.676, 4.811, 1.254], [9.321, 5.701, 10.332], [5.673, 0.911, 4.501], [4.183, 9.513, 2.694], [8.368, 2.984, 3.787], [7.81, 8.277, 6.251], [7.313, 3.562, 6.201], [9.371, 10.112, 7.851], [2.34, 10.267, 0.754], [9.713, 0.206, 0.094], [6.025, 6.101, 5.949], [3.093, 2.698, 8.271], [10.141, 5.488, 2.783], [9.752, 3.098, 6.204], [8.887, 5.699, 5.226], [3.856, 6.311, 3.924], [0.731, 8.002, 9.243], [0.882, 1.477, 8.992], [1.414, 4.627, 5.251], [5.475, 7.25, 2.049], [2.398, 7.372, 6.726], [0.921, 2.085, 1.412], [3.279, 1.782, 3.589], [7.354, 9.112, 1.415], [10.038, 7.486, 7.16], [5.052, 8.626, 6.97], [7.782, 0.946, 6.088], [5.801, 0.977, 7.782], [10.072, 8.161, 1.328], [8.265, 2.179, 8.584]], "O": [[7.926, 7.201, 3.241], [9.887, 9.944, 5.357], [4.777, 2.46, 6.032], [3.46, 2.489, 1.047], [1.246, 6.26, 0.885]], "Si": [[4.276, 3.423, 7.323], [8.604, 9.875, 6.326], [1.13, 7.044, 7.868], [4.999, 9.902, 8.17], [6.667, 4.869, 7.106], [7.405, 3.24, 2.424], [4.907, 2.369, 3.896], [1.017, 4.49, 3.581], [4.019, 7.679, 2.871], [10.357, 9.613, 3.873], [9.675, 8.577, 8.458], [5.011, 3.123, 0.995], [8.401, 2.347, 6.869], [8.012, 6.363, 9.388], [2.293, 2.55, 2.347], [9.287, 6.628, 3.861], [0.82, 7.246, 2.297], [9.502, 0.984, 8.981], [6.446, 2.287, 8.788], [6.818, 8.406, 10.235], [4.697, 5.383, 5.136], [9.001, 4.77, 1.37], [3.329, 8.837, 6.671], [2.454, 0.699, 4.715], [2.27, 1.266, 7.798], [0.081, 7.059, 0.09], [9.077, 9.622, 1.377], [2.261, 5.509, 6.528], [2.446, 9.593, 2.283], [0.855, 2.916, 5.496], [6.731, 8.158, 2.778], [6.086, 1.348, 6.101], [6.03, 5.865, 1.206], [8.675, 6.759, 6.578], [6.183, 7.87, 5.923], [8.607, 3.962, 5.128], [9.83, 2.073, 2.579], [3.9, 4.914, 2.838], [1.004, 0.783, 0.279], [4.836, 9.872, 4.245]], "Y": [[4.692, 0.335, 0.777], [1.674, 3.792, 9.626]]}}, "structure_relaxed_by_dft": {"cubic_cell_side_angstrom": 10.412, "positions_angstrom": {"N": [[6.559, 6.652, 10.211], [5.584, 9.403, 9.687], [8.899, 3.028, 1.415], [5.753, 3.849, 8.174], [1.461, 5.38, 8.056], [2.394, 7.884, 2.392], [5.93, 8.548, 4.327], [5.79, 2.191, 10.289], [7.33, 4.907, 1.814], [1.768, 1.544, 6.083], [4.866, 4.094, 4.024], [3.8, 4.843, 6.487], [9.436, 0.225, 2.758], [1.495, 10.265, 3.57], [2.347, 4.296, 2.547], [3.462, 9.822, 5.261], [5.853, 2.433, 2.379], [3.201, 10.154, 7.915], [0.056, 7.866, 3.835], [0.626, 2.773, 3.749], [8.328, 8.1, 9.368], [7.924, 5.811, 7.815], [4.679, 4.817, 1.249], [9.334, 5.725, 10.35], [5.677, 0.903, 4.507], [4.181, 9.511, 2.705], [8.375, 3.013, 3.802], [7.821, 8.296, 6.261], [7.337, 3.577, 6.229], [9.383, 10.129, 7.862], [2.362, 10.285, 0.752], [9.731, 0.202, 0.099], [6.031, 6.111, 5.96], [3.088, 2.711, 8.266], [10.161, 5.503, 2.781], [9.769, 3.09, 6.218], [8.897, 5.71, 5.232], [3.865, 6.322, 3.923], [0.737, 8.021, 9.251], [0.89, 1.47, 9.003], [1.405, 4.626, 5.264], [5.478, 7.264, 2.044], [2.403, 7.38, 6.735], [0.927, 2.078, 1.415], [3.279, 1.779, 3.6], [7.366, 9.12, 1.42], [10.055, 7.494, 7.172], [5.06, 8.644, 6.982], [7.778, 0.95, 6.104], [5.79, 0.984, 7.79], [10.092, 8.179, 1.327], [8.272, 2.171, 8.603]], "O": [[7.933, 7.201, 3.238], [9.896, 9.96, 5.367], [4.81, 2.481, 6.027], [3.47, 2.494, 1.056], [1.252, 6.262, 0.872]], "Si": [[4.287, 3.436, 7.325], [8.61, 9.898, 6.337], [1.136, 7.057, 7.881], [5.0, 9.917, 8.186], [6.679, 4.882, 7.128], [7.414, 3.245, 2.435], [4.908, 2.368, 3.912], [1.014, 4.491, 3.589], [4.014, 7.685, 2.862], [10.367, 9.628, 3.882], [9.688, 8.595, 8.473], [5.024, 3.131, 1.0], [8.412, 2.351, 6.885], [8.026, 6.383, 9.401], [2.295, 2.544, 2.361], [9.297, 6.633, 3.865], [0.812, 7.254, 2.303], [9.519, 0.978, 8.999], [6.455, 2.287, 8.804], [6.827, 8.421, 10.251], [4.71, 5.39, 5.129], [9.009, 4.779, 1.365], [3.335, 8.854, 6.677], [2.451, 0.691, 4.717], [2.272, 1.268, 7.805], [0.088, 7.08, 0.086], [9.092, 9.634, 1.38], [2.27, 5.516, 6.532], [2.444, 9.6, 2.282], [0.854, 2.911, 5.505], [6.736, 8.162, 2.782], [6.087, 1.337, 6.109], [6.032, 5.876, 1.203], [8.688, 6.778, 6.585], [6.192, 7.881, 5.936], [8.62, 3.973, 5.148], [9.851, 2.062, 2.575], [3.903, 4.919, 2.839], [1.013, 0.776, 0.277], [4.848, 9.875, 4.253]], "Y": [[4.718, 0.339, 0.804], [1.713, 3.813, 9.663]]}}, "run_times": ["melt and quench on the learned potential PET-MAD-S 1.6 (with VASP's single points, to correct its pressure), 6 runs (97 to 99 atoms): 3,987 to 5,673 s each on 4 vCPUs (AMD EPYC).", "r²SCAN+rVV10 relaxation in VASP, 6 runs (97 to 99 atoms): 184 to 588 s each on 16 vCPUs (AMD EPYC, Intel Xeon).", "r²SCAN response to a field in VASP, 3 runs (99 atoms): 752 to 1,134 s each on 16 vCPUs (AMD EPYC).", "r²SCAN+rVV10 force constants in VASP, 3 runs (99 atoms): 389 to 686 s each on 16 vCPUs (AMD EPYC, Intel Xeon).", "r²SCAN+rVV10 elastic constants in VASP, 6 runs (97 to 99 atoms): 439 to 891 s each on 16 vCPUs (AMD EPYC, Intel Xeon).", "HSE06 levels in VASP, 4 runs (99 atoms): 63 to 328 s each on 16 vCPUs (AMD EPYC).", "r²SCAN optical spectrum in VASP, 4 runs (99 atoms): 218 to 832 s each on 16 vCPUs (AMD EPYC, Intel Xeon).", "r²SCAN response to a field in VASP, with no result: 114 s on 16 vCPUs (AMD EPYC)."]}